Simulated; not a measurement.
{"formula": "DyCuSb2", "space_group": "P4/nmm", "property": "Mössbauer parameters", "of": {"nucleus": "121Sb"}, "method": {"name": "r²SCAN", "program": "our DFT code", "known_error": "In our tests its isomer shifts missed 16 measured ones by 0.5 mm/s on average, and its quadrupole couplings missed 83 measured ones of various elements, three of them Sb's, by 10% in the median."}, "notes": ["The parameters are for atoms at rest. Velocities are for the γ ray of 37.13 keV. The coupling is eQVzz, for the ground level's tabulated quadrupole moment Q of −543 mb (Stone, IAEA, INDC(NDS)-0833, 2021). A site's number counts its element's sites in the structure's order.", "The isomer shift is against InSb, from the density at the nucleus by a straight line that is fitted to the measured shifts of 16 sites. In our tests that line put InSb itself at +0.47 mm/s, and not at zero. How well it ranks similar crystals hasn't been tested. Any hyperfine field from the 4f moments of Dy is left out.", "Spin–orbit coupling is left out, which can move the gradients at and beside Sb. In our tests it moved some heavy elements' by next to nothing, and Bi's in Bi₂Se₃ by over half.", "The remaining notes are on the crystal's structure and ground state.", "Dy is calculated as trivalent, with its 4f electrons held in the core, so their moment and levels are left out. Its PAW file is pslibrary's, regenerated with an added f projector that was set by agreement with VASP.", "The ground state's values with spin–orbit coupling are our DFT code's without it, plus the changes that VASP finds in r²SCAN, since our DFT code can't add it with our PAW files that hold 4f electrons in the core."], "structure": {"origin_choice": 2, "cell": {"a": 4.251, "c": 10.029}, "sites": [["Dy", "2c", 0.25, 0.25, 0.2518], ["Cu", "2a", 0.75, 0.25, 0], ["Sb", "2b", 0.75, 0.25, 0.5], ["Sb", "2c", 0.25, 0.25, 0.8415]], "relaxed_in": "r²SCAN", "starting_structure": "a calculated one from the Materials Project"}, "values": {"sites": {"Sb1": {"isomer_shift_mm_per_s": -1.1, "quadrupole_coupling_mm_per_s": 14.88, "Vzz_1e21_V_per_m2": -33.9, "asymmetry": 0, "Vzz_axis": "along c"}, "Sb2": {"isomer_shift_mm_per_s": 1.51, "quadrupole_coupling_mm_per_s": -2.16, "Vzz_1e21_V_per_m2": 4.93, "asymmetry": 0, "Vzz_axis": "along c"}}, "mean_isomer_shift_mm_per_s": 0.2}, "ground_state": {"method": "r²SCAN", "program": "our DFT code", "energy_above_hull_meV_per_atom": 0, "magnetic_order_without_4f_moments": "none"}, "notes_on_the_results": {"notes": ["By Löwdin's projections, Sb1's valence shell holds 1.65 s and 3.40 p electrons, of which the p orbital along the axis of Vzz holds 1.38 electrons, and the two across it 1.01 each on average; Sb2's valence shell holds 1.57 s and 3.98 p electrons, of which the p orbital along the axis of Vzz holds 1.33 electrons, and the two across it 1.33 each on average. These counts move charge from anions to cations, so they compare only between sites with like neighbours, and to about 0.03 electron. In our tests such counts followed large changes of a gradient, but not always those of about 10%. In a few test crystals an s electron was worth about −19 mm/s of shift, and a p electron +1."]}, "run_times": {"this_property": ["Our DFT code, r²SCAN single point with electric field gradients (8 atoms, 2,250 k-points): 11 s on 16 vCPUs (AMD EPYC).", "Our DFT code, r²SCAN single point with electric field gradients (8 atoms, 1,024 k-points): 27 s on 4 vCPUs (AMD EPYC).", "Our DFT code, r²SCAN single point (8 atoms, 486 k-points): 24 s on 4 vCPUs (AMD EPYC).", "Together these used 6.3 vCPU-minutes."]}}